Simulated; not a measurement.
{"property": "binding of a point defect to a dislocation", "host": "SiC", "host_structure": "zinc-blende", "dislocation": "Lomer edge dislocation", "burgers_vector": "1/2⟨110⟩, 3.08 Å long", "line": "⟨110⟩", "glide_plane": "{001}", "core": "C core", "form": "5/7 ring (rings as seen along the line)", "defect": "P in place of C", "series": ["Substitutes for C, and its vacancy, at the Lomer edge dislocation (C core) in 3C-SiC, by defect", "P in place of C at the dislocations of 3C-SiC, by dislocation"], "definition": "The defect's energy in the perfect crystal less that at its best place found at the core, each over the same cell without it, so that a positive value means attraction. The defect is defined by the atoms added and removed, and may take any shape. The main value has the Fermi level at the middle of each method's own gap, and on each side the charge that HSE06 makes stable there, among those found. The cores' own bands keep their filling.", "cell": "A periodic cell of 560 atoms, 12.3 Å long along the line, has two straight dislocations of opposite sign. Each lies 15 Å from the nearest other, and the cell was strained to cancel its mean stress, except along the line. The two cores are chemically unlike. One dislocation takes the defect.", "method": "Plane-wave PAW DFT in our DFT code, at 0 K, with no vibrations or spin–orbit coupling. Every run has a cutoff of 330 eV (the middle of its fade, and below the program's default for many elements) and Gaussian smearing of 0.01 eV. r²SCAN relaxed the structures, at its own lattice. The values in HSE06 and a dielectric-dependent r²SCAN hybrid (15.3% exact exchange, which is 1/ε∞ in r²SCAN) are single points on those. Each supercell's energy follows our DFT code's search for lower electronic states, magnetic ones included. The reference is a perfect supercell of 576 atoms with the same length along the line. Forces are under 0.02 eV/Å, at the k-point (¼, ¼, ¼). Charged cells have Kumagai and Oba's correction, with r²SCAN's static permittivity (a mean of 9.8), and the two cells are aligned by the potential at the atoms farthest from the cores. A charge counts only where our own test finds its carriers bound to the defect, and not spread through the cell or along a core. A carrier that only a hybrid's own relaxation would trap is missed.", "search": "At the core the learned potential PET-MAD made 55 relaxations, from unlike sites and from random leaps. At each charge of the main search another learned potential relaxed 32 starts. DFT relaxed 10 structures: the lowest of those and some sites picked for their strain or bonding, and at other charges its own lowest and some with a bond opened. The perfect crystal was searched likewise, with 3 in DFT.", "known_errors": "This kind of calculation missed its small check against measurements. In Si, r²SCAN binds neutral O 44% and neutral B 90% more strongly than measured, and neutral Au 53% more weakly, though measurements average over sites. A weaker check of sites, mostly against images of nitride alloys, passed with 9 of 10: in eight cases in GaN, AlN and diamond (four from one experiment) r²SCAN puts the solute on the observed side of the core, as its size alone would, and in GaN it picks the dislocation that gathers more Al, but not the one that gathers more Mg. Binding energies in other hosts, and the charge levels, are unchecked. In 15 repeats, a cell with 1.8 times the atoms changed r²SCAN's binding by 0.025 eV (3%) on average, and by up to 0.08 eV (20%) for a charged dopant in GaAs. In 5, a longer line changed it by 0.016 eV (1%) on average. In 29 random cases, two searches from different seeds, one twice as wide and neither with exchanges of atoms, gave main values within 0.05 eV in 25. For a vacancy and an interstitial in SiC they differed by 0.6 and 0.7 eV (19 and 66%). In 6 cases the energy at some charge differed by over 0.1 eV, so the other charges and the levels are less sure. On 67 bindings in 14 semiconductors, r²SCAN in VASP differed by 0.024 eV (2%) on average, and at most by 0.18 eV (43%), for Cu in InP. That leaves out five in which VASP ended in another spin state, and those in which it gave no value. In 58 tests of r²SCAN, PBEsol and RPBE on small cells, these settings gave forces within 0.5% of those at 600 eV with the default cores.", "doubts": ["Some of these results are doubtful; see the notes after them."], "charge": {"at_the_core": 1, "in_the_perfect_crystal": 1}, "binding_energy_eV": {"r²SCAN": 1.39, "HSE06": 1.41, "dielectric-dependent r²SCAN hybrid": 1.42}, "agreement": "All find attraction. They span 0.03 eV, or 2% of their mean size.", "by_charge": {"+1": {"r²SCAN at the core": "4 Si at 2.18–2.30 Å, 0.0 μB", "r²SCAN in the perfect crystal": "4 Si at 2.15 Å, 0.0 μB", "binding_eV": {"r²SCAN": 1.39, "HSE06": 1.41}}, "0": {"r²SCAN at the core": "leaves electrons in a band", "r²SCAN in the perfect crystal": "leaves electrons in a band"}, "−1": {"r²SCAN at the core": "leaves electrons in a band", "r²SCAN in the perfect crystal": "leaves electrons in a band"}}, "charge_levels": {"about": "Transitions between the charges that count, in eV above the perfect crystal's valence edge, so with no shallow, hydrogen-like ones. HSE06 has only the charges that r²SCAN makes stable in or near its gap, at the core or in the crystal. The core's are given only within the window in which the clean core stays neutral, as judged by the clean array's bands and by opening a bond to trap two carriers.", "r²SCAN": {"crystal's_gap": 1.72, "in_the_perfect_crystal": "none found", "window": [0.34, 1.66], "at_the_core": "none found", "binding_eV_with_the_Fermi_level_at_the_window's_ends": [1.39, 1.39]}, "HSE06": {"crystal's_gap": 2.23, "in_the_perfect_crystal": "none found", "window": [0.34, 2.18], "at_the_core": "none found", "binding_eV_with_the_Fermi_level_at_the_window's_ends": [1.41, 1.41]}}, "by_place": {"about": "r²SCAN's binding at each unlike place that it relaxed, with the charge +1 there and in the perfect crystal. ", "columns": ["x from the core's middle (Å)", "y", "the clean site's volume (% over the crystal's)", "nearest atoms", "binding (eV)"], "rows": [[1.7, -2.1, 12.5, "4 Si at 2.18–2.30 Å", 1.39], [0.0, -4.3, 10.1, "4 Si at 2.19–2.23 Å", 1.32], [0.8, 0.4, -4.6, "1 C + 3 Si at 1.80–2.18 Å", 1.0], [7.7, -6.7, 0.0, "4 Si at 2.13–2.16 Å", -0.01, "between the dislocations"], [0.0, 2.7, -13.3, "4 Si at 2.06–2.08 Å", -2.13]]}, "structures_in_r²SCAN": {"about": "Of the main states. Atoms are given in Å from the guest, with z along the line, and at the core y normal to {001}. The crystal's nearest neighbours are 1.89 Å apart. A Löwdin charge depends on its basis, and suits only a comparison of the two places.", "clean_core": {"period_ang": 3.08, "in_6.16_ang_of_line": {"rings_of_3_4_5_or_7_atoms": {"5": 4, "7": 4}, "atoms_without_their_four_usual_neighbours": {"C bonded to 1 C and 3 Si": 4}}, "shortest_and_longest_bonds_ang": {"Si–C": [1.79, 2.07], "C–C": [1.64, 1.64]}, "least_and_greatest_bond_angle_deg": [92, 129]}, "at_the_core": {"ang_from_the_core's_middle": 2.7, "side": "away from the extra half-plane (stretched)", "clean_site's_Voronoi_volume_percent_over_the_crystal's": 12.5, "clean_site's_neighbours": {"Si": 4}, "electron's_potential_energy_at_the_clean_site_over_the_far_atoms'_eV": -0.64, "nearest_atoms": "4 Si at 2.18–2.30 Å", "ang_off_its_site": 0.07, "host_atoms_that_moved_over_0.3_bonds": 0, "Lowdin_charge_e": -0.1, "moment_added_to_the_cell_muB": 0.0, "charge_correction_eV": 0.08, "atoms": ["P 0.00 0.00 0.00", "Si 0.36 1.28 -1.73", "Si 0.36 1.28 1.73", "Si 1.77 -1.31 0.00", "Si -1.97 -1.17 0.00", "C 0.09 0.03 3.12", "C 0.09 0.03 -3.12", "C -0.88 2.62 1.56", "C -0.88 2.62 -1.56", "C 1.53 -2.33 1.56", "C 1.53 -2.33 -1.56", "C -1.75 -2.23 1.56", "C -1.75 -2.23 -1.56", "C 3.32 -0.12 0.00"]}, "in_the_perfect_crystal": {"nearest_atoms": "4 Si at 2.15 Å", "ang_off_its_site": 0.0, "host_atoms_that_moved_over_0.3_bonds": 0, "Lowdin_charge_e": -0.09, "moment_added_to_the_cell_muB": 0.0, "charge_correction_eV": 0.09, "atoms": ["P 0.00 0.00 0.00", "Si -1.02 0.72 -1.75", "Si -1.02 0.72 1.75", "Si 2.02 0.72 0.00", "Si 0.00 -2.15 0.00", "C 0.00 0.00 3.13", "C 0.00 0.00 -3.13", "C 0.91 -2.56 1.57", "C 2.72 0.00 -1.57", "C 2.72 0.00 1.57", "C 0.91 -2.56 -1.57", "C -1.81 -2.56 0.00", "C 1.81 2.56 0.00", "C -0.91 2.56 1.57", "C -2.72 0.00 -1.57", "C -0.91 2.56 -1.57", "C -2.72 0.00 1.57"]}}, "notes_on_the_results": {"doubts": ["So whatever happens over about 5 Å from a core may owe more to the cell than to a lone dislocation."]}, "run_times": ["r²SCAN relaxation of the host alone in the dipole's cell, with a search for lower electronic states, in our DFT code (560 atoms): 261 s on 16 vCPUs (AMD EPYC).", "a search of a defect's sites and shapes, with the learned potential PET-MAD, 2 runs (560 to 576 atoms): 256 to 266 s each on 16 vCPUs (AMD EPYC).", "r²SCAN relaxation of the defect in the dipole's cell, with a search for lower electronic states, in our DFT code, 10 runs (560 atoms): 18 to 38 s each on one H100.", "relaxations with a learned potential, and not DFT, 6 runs (560 to 576 atoms): 6 to 11 s each on one shared H100.", "HSE06 single point of the defect in the dipole's cell, with a search for lower electronic states, in our DFT code (560 atoms): 36 s on one H100.", "HSE06 single point of the host alone in the dipole's cell, with a search for lower electronic states, in our DFT code (560 atoms): 32 s on one H100.", "r²SCAN relaxation of carriers that the clean core traps, in the dipole's cell, with a search for lower electronic states, in our DFT code, 2 runs (560 atoms): 290 to 336 s each on 16 vCPUs (AMD EPYC).", "dielectric-dependent r²SCAN hybrid single point of the defect in the dipole's cell, with a search for lower electronic states, in our DFT code (560 atoms): 39 s on one H100.", "dielectric-dependent r²SCAN hybrid single point of the host alone in the dipole's cell, with a search for lower electronic states, in our DFT code (560 atoms): 39 s on one H200.", "r²SCAN relaxation of the host alone in the perfect supercell, with a search for lower electronic states, in our DFT code (576 atoms): 245 s on 16 vCPUs (AMD EPYC).", "r²SCAN relaxation of the defect in the perfect supercell, with a search for lower electronic states, in our DFT code, 3 runs (576 atoms): 18 to 44 s each on one H100.", "HSE06 single point of the defect in the perfect supercell, with a search for lower electronic states, in our DFT code (576 atoms): 37 s on one H100.", "HSE06 single point of the host alone in the perfect supercell, with a search for lower electronic states, in our DFT code (576 atoms): 29 s on one H200.", "dielectric-dependent r²SCAN hybrid single point of the defect in the perfect supercell, with a search for lower electronic states, in our DFT code (576 atoms): 39 s on one H100.", "dielectric-dependent r²SCAN hybrid single point of the host alone in the perfect supercell, with a search for lower electronic states, in our DFT code (576 atoms): 36 s on one H200."]}